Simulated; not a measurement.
{"formula": "La3CoPd", "space_group": "P2_1/c", "property": "relaxed structure and formation energy", "method": {"name": "r²SCAN", "program": "dft", "known_error": "On alloys and other crystals with few anions or none in our tests, it missed measured formation enthalpies by 0.05 eV per atom and volumes by 1.5% on average. Its competing phases and elements may have used any of our builds. Put on one zero, their energies agreed within 0.13 meV per atom in nine of ten, but about one magnetic run in fifty ended in another state."}, "notes": ["A learned potential took the relaxation's first steps, and DFT finished it. No distortion of lower symmetry was looked for, except any that an order of spins or orbitals brings, so the crystal may be unstable against one.", "The hull is built from a list of measured and predicted phases of these elements, in the same method. Most of those were relaxed by a learned potential and then loosely by DFT, which in a few left the potential's cell as it was.", "In our tests the cohesive energies of 22 transition metals missed by 0.4 eV per atom on average, and a compound carries its elements' errors in proportion.", "The states at the Fermi level are averaged over about 0.1 eV.", "A label such as La1 counts that element's sites, in the structure's order.", "Our list of phases has no other structure of this formula, so none was compared.", "r²SCAN puts the magnetic metals Cr, Fe and Co too low in energy beside many of their compounds, so one that has been made can seem unstable, most of all where that element is among its competing phases. In our tests, the formation energies of CoSb, Co₂P, Zr₂Co, HfCo₂, FeGe, FeSi and Cr₃Si lay about 0.1 to 0.2 eV per atom above measured ones, but those of Pt's alloys with Cr or Fe (CrPt₃, FePt, FePt₃ and Fe₃Pt) lay about as far below."], "structure": {"cell": {"a": 7.354, "b": 7.181, "c": 11.466, "beta": 119.22}, "sites": [["La", "4e", 0.0994, 0.188, 0.2472], ["La", "4e", 0.2917, 0.5205, 0.0763], ["La", "4e", 0.3237, 0.4908, 0.5532], ["Co", "4e", -0.0084, 0.6938, 0.5462], ["Pd", "4e", 0.3204, 0.7015, 0.8132]], "relaxed_in": "r²SCAN", "before_relaxation": {"source": "a calculated one from the Alexandria database", "space_group": "P2_1/c", "cell": {"a": 7.369, "b": 7.239, "c": 11.355, "beta": 118.62}, "sites": [["La", "4e", 0.1, 0.1875, 0.247], ["La", "4e", 0.29, 0.5163, 0.0749], ["La", "4e", 0.325, 0.5009, 0.5558], ["Co", "4e", 0.0004, 0.7037, 0.5499], ["Pd", "4e", 0.3259, 0.7081, 0.8169]]}}, "values": {"formation_energy_eV_per_atom": -0.305, "energy_above_hull_meV_per_atom": 74, "cohesive_energy_eV_per_atom": 4.43, "band_gap_eV": 0.0, "states_at_fermi_level_per_eV_per_atom": 0.8, "unenhanced_sommerfeld_coefficient_mJ_per_K2_per_mol_of_atoms": 1.88, "density_g_per_cm3": 7.32, "volume_Å3_per_atom": 26.42, "magnetic_order": "none", "dimensions_of_bonding": 3, "is_polar": false, "nearest_neighbours_Å": {"La–Co": 2.42, "Co–Pd": 2.83}, "neighbours": {"La1": "3 Co (1 at 2.89, 1 at 3.09 and 1 at 3.42 Å), 2 Pd at 2.92 and 3.14 Å and 9 La at 3.59 to 4.09 Å", "La2": "2 Co at 2.91 and 2.99 Å, 3 Pd (1 at 2.96, 1 at 3.29 and 1 at 3.38 Å) and 8 La at 3.54 to 4.09 Å", "La3": "2 Co at 2.42 and 2.81 Å (70° apart), 3 Pd (1 at 3.10, 1 at 3.35 and 1 at 3.52 Å) and 7 La at 3.37 to 3.78 Å", "Co": "7 La (1 at 2.42 and 6 at 2.81 to 3.42 Å), 1 Pd at 2.83 Å and 1 Co at 3.00 Å", "Pd": "1 Co at 2.83 Å and 8 La at 2.92 to 3.52 Å"}, "lowest_mixture_of_other_formulas": [{"formula": "La7Pd3", "space_group": "P6_3mc", "share_of_atoms": 0.5, "formation_energy_eV_per_atom": -0.534, "structure_is_from": "the Materials Project"}, {"formula": "LaCo", "space_group": "P6_3/mmc", "share_of_atoms": 0.4, "formation_energy_eV_per_atom": -0.07, "structure_is_from": "our own calculations"}, {"formula": "LaPd", "space_group": "Cmcm", "share_of_atoms": 0.1, "formation_energy_eV_per_atom": -0.844, "structure_is_from": "the Materials Project"}], "energy_above_that_mixture_meV_per_atom": 74}, "notes_on_the_results": {"notes": ["The formation energy is relative to double hcp La, ferromagnetic fcc Co (lower in r²SCAN than its usual form) and fcc Pd (ferromagnetic in r²SCAN, unlike the real metal; the moments lower that metal by about 10 meV per Pd atom).", "No lower state came from starting with parallel or opposed spins."]}, "run_times": {"relaxation_and_ground_state": ["The learned potential PET-OMat, first guess at the structure, which DFT may not use (20 atoms): 7 s on 4 vCPUs (AMD EPYC).", "r²SCAN single point (20 atoms, 18 k-points, spin-polarised): 2.4 min on 4 vCPUs (Intel Xeon).", "r²SCAN single point, 11 runs: from 16 s (20 atoms, 72 k-points, light settings) to 2.3 min (40 atoms, 36 k-points, spin-polarised, light settings) on 16 vCPUs, summing to 11 min.", "r²SCAN relaxation (20 atoms, 72 k-points, 9 steps): 2.4 min on 16 vCPUs (Intel Xeon).", "r²SCAN single point with band energies (20 atoms, 90 k-points, bands at 160 k-points): 89 s on 16 vCPUs (Intel Xeon).", "Together these used 4.0 vCPU-hours."]}}